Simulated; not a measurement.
{"formula": "C6H8CdI2N4", "space_group": "C2/c", "property": "Bader charges", "method": {"name": "r²SCAN+rVV10, with Bader's analysis of the density", "program": "our DFT code", "known_error": "In our tests on over 100 crystals, our DFT code's and VASP's mean charges of an element differed by 0.01 e in the median, and by about 0.3 e at most, in perchlorates, where our DFT code's match a calculation with all the electrons."}, "notes": ["Sites are numbered by element in the order of the structure's list, and are given only where an element's atoms differ by 0.05 e or more.", "A Bader charge is not an oxidation state: in a salt it's usually smaller, and in an alloy it also counts how the atoms share the space.", "Our own script averages the atoms' charges, and gives any maximum of the density on a bond between two like atoms of a non-metal or metalloid to those atoms.", "The values leave out spin–orbit coupling.", "The remaining notes are on the crystal's structure and ground state.", "The gap in r²SCAN+rVV10 is typically 20 to 30% too narrow, by our tests."], "values": {"mean_charges_e": {"Cd": 1.07, "C": 0.29, "N": -0.82, "H": 0.2, "I": -0.57}, "charges_of_unlike_sites_e": {"C1": 0.48, "C2": 0.42, "C3": -0.03, "N1": -0.78, "N2": -0.86, "H1": 0.48, "H2": 0.11, "H3": 0.11, "H4": 0.09}, "mean_basin_volumes_Å3": {"Cd": 17.2, "C": 11.8, "N": 13.1, "H": 5.9, "I": 47.2}}, "structure": {"cell": {"a": 18.394, "b": 4.194, "c": 14.692, "beta": 94.44}, "sites": [["Cd", "4e", 0, 0.0557, 0.25], ["C", "8f", 0.1711, 0.1839, 0.1931], ["C", "8f", 0.1759, 0.0485, 0.559], ["C", "8f", 0.2169, 0.1331, 0.1227], ["N", "8f", 0.1066, 0.0433, 0.1739], ["N", "8f", 0.1108, 0.0958, 0.5922], ["H", "8f", 0.0677, 0.2232, 0.5643], ["H", "8f", 0.181, 0.3159, 0.2559], ["H", "8f", 0.1872, 0.1455, 0.4937], ["H", "8f", 0.2278, 0.2851, 0.8811], ["I", "8f", 0.0621, 0.4514, 0.8792]], "relaxed_in": "r²SCAN+rVV10", "starting_structure": "a measured one from the Crystallography Open Database"}, "ground_state": {"method": "r²SCAN+rVV10", "program": "our DFT code", "energy_above_hull_meV_per_atom": 221, "magnetic_order": "none"}, "run_times": {"this_property": ["Our DFT code, r²SCAN+rVV10 single point with Bader charges (42 atoms, 80 k-points): 27 s on 16 vCPUs (AMD EPYC)."]}}